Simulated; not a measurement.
{"formula": "BaNiTiS3", "space_group": "Cmcm", "property": "magnetic moments under pressure", "method": {"name": "r²SCAN, from cells of slightly less and more volume with the shape and atoms relaxed, at 0 K", "program": "dft", "known_error": "In our tests of r²SCAN on three strongly magnetic metals, the net moment's fall with pressure was within 12% of the measured one in two of them, but three times too small in YFe₂, and in 29 crystals whose d ln m/d ln V was 1 or more, another meta-GGA found no magnetic order in half, and typically differed by a factor of two in the rest."}, "caution": "The crystal's structure or ground state is in some doubt; see the notes after the results.", "values": {"log_moment_slope_with_log_volume": 11.5, "hydrostatic_bulk_modulus_GPa": 76.2}, "structure": {"cell": {"a": 3.689, "b": 13.489, "c": 9.383}, "sites": [["Ba", "4c", 0, 0.257, 0.25], ["Ni", "4c", 0, 0.5325, 0.25], ["Ti", "4a", 0, 0, 0], ["S", "4c", 0, 0.9403, 0.25], ["S", "8f", 0, 0.3773, 0.5521]], "relaxed_in": "r²SCAN", "starting_structure": "a calculated one from the Alexandria database"}, "ground_state": {"method": "r²SCAN", "program": "dft", "energy_above_hull_meV_per_atom": 39, "magnetic_order": "ferrimagnetic", "kind_of_order_is_decided_in_this_method": false}, "notes_on_the_results": {"notes": ["With 2% less and more volume (steps of 0.02 in ln V), and the shape and atoms relaxed, in the same magnetic order, the pressure changes by +1.60 and −1.45 GPa, which is a bulk modulus of 76.2 GPa. Each 1% of volume changes a by 0.32%, b by 0.38% and c by 0.30%.", "The integral of the spin density's size, which is 0.08 μB per atom, changes by −19.18% when squeezed and by +26.90% when stretched, so d ln m/d ln V is 11.52. The net moment changes by +0.003 and −0.005 μB per formula unit.", "The remaining notes are on the crystal's structure and ground state.", "The magnetic order is undecided, since the lowest states are too close to rank with confidence. DFT often gives a metal weak moments that the real one lacks, so this one's may not be real."]}, "run_times": {"this_property": ["r²SCAN relaxation in a fixed cell, 6 runs (12 atoms, 432 k-points, spin-polarised): from 27 s (2 steps) to 52 s (4 steps) on 16 vCPUs (AMD EPYC), summing to 3.5 min."]}}